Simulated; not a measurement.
{"formula": "NiPt(BO3)2", "space_group": "R-3", "property": "magnetic ordering temperature, exchange couplings and magnons", "method": {"name": "r²SCAN+U (U = 2.4 eV on Ni) fit to collinear orders' energies, with a classical Monte Carlo", "program": "The DFT code and UppASD 6.0.2", "known_error": "On oxides and fluorides with a U it was mostly too low, and came within a quarter of the measured ordering temperature for 7 of 9 in our first test but only 1 of 11 in a second, where it gave 0.1 to 2 times the measured one, and it was far too high for a ferromagnetic iodide."}, "notes": ["These values belong to the calculated collinear order, which may well not be the real one, and another order would have others.", "The couplings are from the energies of collinear orders, with the relaxed crystal held. 20 runs were made, in cells of up to 40 atoms. The k-meshes have 24 to 60 points.", "The model leaves out anisotropy, which can hold a collinear order against a small gain.", "The Curie–Weiss temperature is much rougher than an ordering temperature, and can have the wrong sign where couplings compete.", "A coupling's neighbours are the number of such pairs that an atom of its first site has, on average.", "With the same couplings, quantum spins S would have mean-field and Curie–Weiss temperatures (S + 1)/S times as large as these classical ones.", "With a U the couplings and magnons may still be too strong. Classical spins order too low, which can hide that in the temperature.", "The values leave out spin–orbit coupling.", "The remaining notes are on the crystal's structure and ground state.", "In our tests on oxides of divalent Mn or Ni, the gap in r²SCAN with a U was mostly too narrow, by up to 1.8 eV.", "r²SCAN+U can choose the wrong magnetic order, or give one to a crystal that really has none."], "caution": "Some of these results are doubtful; see the notes after them.", "values": {"curie_temperature_K": null, "mean_field_temperature_K": null, "curie_weiss_temperature_K": 1.6, "model_keeps_the_order": false, "magnon_bandwidth_meV": null, "mean_spins_with_what_they_induce_μB": {"Ni": 2.0}, "chief_couplings": [{"pair": "Ni–Ni", "distance_Å": 4.65, "neighbours": 6, "J_meV": -0.04}, {"pair": "Ni–Ni", "distance_Å": 5.55, "neighbours": 6, "J_meV": 0.06}, {"pair": "Ni–Ni", "distance_Å": 7.24, "neighbours": 6, "J_meV": 0.09}, {"pair": "Ni–Ni", "distance_Å": 8.6, "neighbours": 6, "J_meV": -0.04}]}, "structure": {"cell": {"a": 4.649, "c": 14.558}, "sites": [["Ni", "3a", 0, 0, 0], ["Pt", "3b", 0, 0, 0.5], ["B", "6c", 0, 0, 0.2459], ["O", "18f", 0.0033, 0.2971, 0.2478]], "relaxed_in": "r²SCAN+U (U = 2.4 eV on Ni)", "starting_structure": "a guess, made by putting other elements into another crystal's structure, and relaxing or resizing it with learned potentials"}, "ground_state": {"method": "r²SCAN+U", "program": "dft", "energy_above_hull_meV_per_atom": 0, "magnetic_order": "ferromagnetic", "kind_of_order_is_decided_in_this_method": false}, "notes_on_the_results": {"notes": ["They are fitted to E = −Σ J e·e over pairs of unit vectors, so a positive J favours parallel spins. There are 7 couplings, out to 9.3 Å, which take in those of longer bonds. Of the couplings, 3 are too small to tell from none, and taken as none. The fit misses the energies by 0.00 meV per spin, where those energies span 0.76 meV per spin. One of the orders lies 0.08 meV per spin below the calculated order.", "All of one atom's couplings add up to: Ni +0.41 meV.", "Cooled in UppASD, the model ends in another collinear order, 0.09 meV per spin below this order. That gain is 29.3% of the cooled state's energy. In that state the Ni–Ni pairs at 4.65 Å that are parallel in this order have a mean cosine of −0.33, and the Ni–Ni pairs at 5.55 Å that are parallel in this order have a mean cosine of −0.33.", "In a classical Monte Carlo (UppASD) the cooled state orders at 1.5 K, against 2.3 K in mean field. Since that state isn't the collinear order that was calculated, neither of its temperatures is given as a value.", "The remaining notes are on the crystal's structure and ground state.", "The magnetic order is undecided, since the lowest states are too close to rank with confidence.", "The gap depends on the order: in r²SCAN+U and on the same k-points, another state, with opposed spins and no net moment, has a gap that is 0.05 eV wider."]}, "run_times": {"this_property": ["r²SCAN+U single point, 2 runs (20 atoms, 50 k-points, spin-polarised): 12 to 13 s each on 4 vCPUs (AMD EPYC).", "r²SCAN+U single point, 18 runs (spin-polarised): from 8 s (20 atoms, 60 k-points) to 22 s (40 atoms, 36 k-points) on 16 vCPUs (AMD EPYC), summing to 4.7 min.", "UppASD, classical Heisenberg Monte Carlo temperature scan with the model's ground state (1 spin and 12 couplings per cell, supercells of some thousands of spins): 29 s on 16 vCPUs (AMD EPYC).", "Together these used 84 vCPU-minutes."]}}